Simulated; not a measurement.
{"formula": "LiAlSiO4·H2O", "space_group": "Pna2_1", "property": "orbital make-up of the electronic states", "method": {"name": "r²SCAN, with Löwdin's projections of the states", "program": "our DFT code", "known_error": "In our tests on 61 crystals, our DFT code and VASP agreed within 0.05 eV on a centre and 1 point on a share nine times in ten, but another choice of orbitals often changes a share by 10 to 60% of itself, and typically moves a centre by 0.1 eV, or by 0.3 for an early metal's d and 0.7 for a metal's p."}, "notes": ["Our DFT code projects the states on free atoms' orbitals, made orthogonal by Löwdin's method, and our own script averages over energy, so counts and shares are approximate.", "A shell's centre is the mean energy of the middle 80% of its filled states, over all its element's atoms, and its marks are the means around their 10% and 90% points. Its count includes its share of the bonds, so a formally empty shell has one too.", "What a shell has below the lowest energy that is counted, as in the 2s bands of N, O and F, is left out, so its count can be short.", "Energies are from the valence-band top, and states are counted down to −12 eV. A shell may have gaps between its marks, so its centre is a mean and needn't be a level. Weight in a distant band can pull a mark far out, and the centre too.", "The shares of the highest filled and the lowest empty state are means over any states that are degenerate with them. Those within 0.3 eV can differ, since a flatter band nearby can outweigh that state.", "The remaining notes are on the crystal's structure and ground state.", "The gap in r²SCAN is typically 20 to 30% too narrow, by our tests."], "caution": "Some of these results are doubtful; see the notes after them.", "values": {"filled_shells": {"Al 3p": {"electrons_per_atom": 0.7, "centre_eV": -3.4, "lower_mark_eV": -5.4, "upper_mark_eV": -1.3}, "H 1s": {"electrons_per_atom": 0.4, "centre_eV": -6.68, "lower_mark_eV": -7.5, "upper_mark_eV": -3.4}, "Si 3p": {"electrons_per_atom": 0.9, "centre_eV": -3.89, "lower_mark_eV": -5.1, "upper_mark_eV": -1.9}, "O 2p": {"electrons_per_atom": 5.2, "centre_eV": -2.49, "lower_mark_eV": -5.9, "upper_mark_eV": -0.6}}, "shares_within_0.3_eV_of_the_valence_band_top_percent": {"O 2p": 98, "the rest": 1}, "shares_within_0.3_eV_of_the_conduction_band_bottom_percent": {"H 1s": 12, "O 2p": 3, "Al 3p": 1, "the rest": 83}, "shares_of_the_highest_filled_state_percent": {"O 2p": 99, "the rest": 1}, "shares_of_the_lowest_empty_state_percent": {"H 1s": 12, "O 2p": 1, "the rest": 86}}, "structure": {"cell": {"a": 10.466, "b": 8.123, "c": 4.961}, "sites": [["Li", "4a", 0.1908, 0.1859, 0], ["Al", "4a", 0.1548, 0.5853, 0.0062], ["H", "4a", 0.0188, 0.9529, 0.6235], ["H", "4a", 0.0254, 0.8307, 0.3738], ["Si", "4a", 0.1441, 0.3752, 0.5073], ["O", "4a", 0.0234, 0.0816, -0.0418], ["O", "4a", 0.0041, 0.6662, 0.0691], ["O", "4a", 0.1725, 0.399, 0.1866], ["O", "4a", 0.1839, 0.5449, 0.6639], ["O", "4a", 0.2306, 0.2247, 0.6223]], "relaxed_in": "r²SCAN", "starting_structure": "a calculated one from the Materials Project"}, "ground_state": {"method": "r²SCAN", "program": "our DFT code", "energy_above_hull_meV_per_atom": 5, "magnetic_order": "none"}, "notes_on_the_results": {"notes": ["The rest of the states lies in shells that aren't named, such as most elements' outer s, or in no orbital, as between the atoms. At the conduction-band bottom it is so large that the named shells are a poor description. Most metals' empty p shells aren't projected on, so their neighbours' counts and shares take in part of that weight."]}, "run_times": {"this_property": ["Our DFT code, r²SCAN single point with density of states (40 atoms, 45 k-points, 462-point k-mesh for the density of states): 73 s on 16 vCPUs (AMD EPYC)."]}}